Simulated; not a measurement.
{"material": "amorphous Si₈₅Al₁₅ oxynitride with 50% N", "nominal_atomic_percent": {"Al": 5.91, "N": 30.31, "O": 30.31, "Si": 33.46}, "how_its_cells_were_made": "The learned potential PET-MAD-S 1.6 cooled 6 melts of about 100 atoms (starting temperature 3700 to 4300 K) at 81 to 95 K/ps, with its pressure corrected to DFT's, to 45% of their starting temperature, and then to 300 K in a few ps. VASP, in r²SCAN+rVV10 without spin, then relaxed each glass's atoms and volume at 0 K. Springs kept the hot anions from pairing. So fast a quench leaves more disorder than a real glass has, and the composition may really crystallise or unmix.", "cell": "Number 3 of 6. One cell's values scatter about the glass's.", "atoms_in_the_cell": {"Al": 6, "N": 30, "O": 30, "Si": 33}, "structure": {"method": "A learned potential's quench, last relaxed in r²SCAN+rVV10 by our DFT code.", "cubic_cell_side_angstrom": 10.523, "positions_angstrom": {"Al": [[2.02, 2.74, 7.13], [9.03, 7.82, 5.4], [4.13, 6.86, 6.35], [4.61, 8.49, 4.05], [10.01, 7.17, 2.89], [6.32, 2.74, 2.73]], "N": [[5.4, 1.3, 2.03], [9.04, 4.9, 6.9], [8.7, 7.93, 9.05], [9.62, 6.85, 1.11], [7.09, 0.45, 10.28], [5.07, 4.55, 9.47], [9.85, 0.9, 5.37], [9.79, 3.99, 1.3], [6.4, 3.31, 7.65], [7.7, 5.73, 10.5], [5.94, 0.32, 6.75], [3.46, 9.51, 2.98], [7.17, 8.44, 1.07], [9.94, 1.62, 2.67], [1.43, 4.46, 7.67], [9.6, 3.57, 4.18], [1.18, 7.64, 3.38], [1.59, 3.18, 2.57], [1.68, 2.47, 5.31], [6.31, 9.45, 3.99], [5.14, 5.72, 1.01], [7.62, 8.45, 6.36], [6.68, 3.25, 0.92], [1.43, 0.82, 7.12], [1.17, 2.47, 10.3], [2.94, 0.94, 0.91], [3.53, 10.2, 8.54], [4.74, 9.83, 0.43], [6.08, 8.78, 8.78], [4.9, 8.61, 6.26]], "O": [[0.86, 9.15, 8.72], [8.71, 8.23, 3.6], [3.03, 6.78, 7.65], [2.58, 5.67, 9.98], [5.73, 4.46, 3.35], [3.68, 2.76, 7.7], [8.98, 0.37, 8.15], [9.43, 6.22, 4.51], [3.28, 7.31, 4.85], [8.9, 2.28, 9.91], [10.23, 8.0, 6.66], [3.29, 5.9, 2.72], [4.82, 5.29, 5.94], [0.57, 6.66, 8.75], [6.82, 6.24, 7.73], [9.9, 4.52, 9.48], [7.49, 1.99, 3.75], [3.46, 3.6, 0.85], [4.95, 1.78, 9.69], [5.56, 2.63, 5.28], [7.27, 4.75, 5.39], [8.41, 10.31, 2.38], [0.65, 9.8, 2.17], [1.55, 10.12, 4.64], [5.51, 7.07, 3.46], [7.99, 2.03, 6.27], [1.58, 5.13, 4.49], [10.17, 2.64, 7.59], [9.76, 0.0, 0.2], [3.68, 3.68, 4.18]], "Si": [[9.29, 5.31, 0.45], [10.29, 7.96, 8.27], [6.13, 1.7, 0.5], [8.68, 0.7, 9.74], [7.32, 7.84, 7.95], [6.32, 4.76, 0.19], [3.87, 4.97, 0.1], [6.4, 1.97, 6.5], [5.05, 4.11, 4.89], [8.94, 4.79, 5.15], [3.84, 0.44, 10.06], [6.4, 9.42, 5.68], [2.24, 2.55, 1.04], [4.92, 5.84, 2.65], [10.29, 4.27, 7.84], [8.24, 7.41, 0.2], [6.29, 9.42, 10.42], [9.88, 0.18, 1.82], [2.11, 3.58, 4.14], [1.99, 5.87, 8.46], [4.17, 0.11, 1.89], [10.21, 3.08, 10.4], [2.27, 6.46, 3.87], [7.26, 4.79, 7.08], [10.41, 3.23, 2.66], [4.95, 3.19, 8.55], [1.75, 9.27, 3.25], [5.0, 9.65, 7.66], [1.9, 10.16, 8.09], [9.03, 1.88, 4.14], [1.06, 0.91, 5.43], [9.33, 1.4, 6.93], [7.49, 9.07, 2.79]]}}, "density": {"method": "The volume that VASP's r²SCAN+rVV10 gave after the learned potential's quench.", "known_error": "It was 4% from the measured density (root mean square) in 45 oxide glasses and dense films.", "g_per_cm3": 2.83}, "thermal_conductivity": {"method": "Calculated by the harmonic theory of Allen and Feldman, in r²SCAN+rVV10 without spin, by our plane-wave PAW DFT code. That relaxed the cell's atoms again at its volume, to 0.003 eV/Å, and found its force constants by perturbation theory, at 500 eV and Γ. They were interpolated to 4×4×4 wavevectors, with the long-ranged forces of the Born charges. A mode's diffusivity sums its couplings to the others by the heat flux, and we gave that sum's delta function a Gaussian's standard deviation of 1.7 meV, which is four spacings of the lower half of the modes. The modes have Bose–Einstein statistics, and the structure is frozen at every temperature. Anharmonicity, the long free paths of sound waves, any electrons' heat and a film's interfaces are left out.", "known_error": "It usually reads low, and it failed its check on films. For about 55 bulk oxide glasses at room temperature, it gave a median 0.8 of the measured value, and 0.65 to 1.1 for eight in ten. About a quarter of those were measured as diffusivities, which we multiplied by our own heat capacities. For 19 oxide and nitride films the median was 0.8 too, but that range was 0.5 to 1.6, and it predicted the changes between one laboratory's films no better than assuming none. In–Zn and In–Ga–Zn oxides read 0.45 to 0.75, and no oxide of Hf or Zr could be checked. Other temperatures are nearly unchecked, and the cold values can be much lower still, as Si₃N₄'s was at 100 K.", "at_300_k_w_per_m_k": 1.22, "along_x_y_and_z_at_300_k_w_per_m_k": [1.27, 1.16, 1.24], "by_temperature_w_per_m_k": {"100 K": 0.471, "150 K": 0.742, "200 K": 0.949, "250 K": 1.11, "300 K": 1.22, "400 K": 1.38, "500 K": 1.48, "600 K": 1.55}}, "dielectric_response": {"method": "Perturbation theory in r²SCAN+rVV10 by our DFT code, on a shifted 2×2×2 mesh, with the ions' part from the harmonic modes at Γ. One soft mode can dominate that part in a cell.", "known_error": "These weren't themselves checked against measurements. In 356 oxide cells both constants were a median 2% above those of a method in VASP, whose static constant erred by about 25% against measured oxides. That one was 1.6 to 1.8 times too high for five of nine films with much La or Zr, and only 0.4 to 0.6 of the four highest measured constants, those of Nb₂O₅, SrTa₂O₆, LaLuO₃ and a bismuth borate.", "electronic_dielectric_constant": 3.24, "static_dielectric_constant": 6.77, "mean_born_charges_e": {"Al": 2.88, "N": -2.22, "O": -1.91, "Si": 3.23}}, "run_times": ["r²SCAN+rVV10 relaxation, perturbation theory with a field and Allen–Feldman sums in our DFT code (99 atoms): 333 s on 16 vCPUs (AMD EPYC)."]}